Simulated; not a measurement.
{"material": "amorphous Al₈₀Zr₂₀ oxide", "family": "amorphous high-κ oxides", "design": {"base": "Al", "second": "Zr", "second_percent": 20, "third": null, "third_percent": 0, "fourth": null, "fourth_percent": 0, "nitrogen": 0}, "nominal_atomic_percent": {"Al": 30.77, "O": 61.54, "Zr": 7.69}, "method": "One cell of this glass, which learned potentials quenched from the melt and DFT then relaxed. One cell's values scatter about the glass's. Springs kept the hot anions from pairing. So fast a quench leaves more disorder than a real glass has, and the composition may really crystallise or unmix. VASP then calculated the cells in r²SCAN+rVV10 at one k-point, without spin. A cell counts as relaxed if no force is over 0.15 eV/Å. A learned potential proposes how the ions follow a strain or a field, and directions in which it slides are pinned. That can leave one cell's modulus a fifth too high. The moduli are Voigt's averages, an upper bound. Neighbours are counted within 1.32 times the cation's usual distance to its three nearest anions, and their means are over the cations. The mean bond length averages each kind of bond's median. The formation energy is from the elements' crystals and molecules, whose runs had their own cutoff and k-meshes, with no correction. The electrons' responses are plain r²SCAN's. The spectrum is of independent electrons on a finer mesh, with the empty bands raised by HSE06's shift. Tauc's line is fitted where α is 30,000 to 200,000 per cm, and no gap is given where it ends well below the cells' lowest transitions. The index is at 633 nm, from ε∞ in a finite field, with that spectrum's dispersion.", "check_against_measurements": {"summary": "Against measurements on dense films and bulk glasses of oxides and oxynitrides, this method's mean error, and its root-mean-square error in a change, were: density 1% low and 5% (45 cases); Young's modulus 18% low and 21% (29 cases); index 1% high and 3% (34 cases); dielectric constant κ 3% low and 37% (76 cases); Tauc gap 13% low and 23% (31 cases, and 1 with no value). Over amorphous materials of all sorts, they were 1% high and 2% for 50 bond lengths, and 1% high and 13% for 53 coordination numbers. No formation energy or thermal conductivity was compared.", "properties": {"density": {"bar": "met", "least_change_taken_as_resolved": "12%"}, "Young's modulus": {"bar": "missed, with an error in a change of 21% (23% among films), against a bar of 11% and 64% for predicting no change", "least_change_taken_as_resolved": "26%"}, "refractive index": {"bar": "missed, with an error in a change of 4.1% among films, against a bar of 3.5% and 19% for predicting no change", "least_change_taken_as_resolved": "7%"}, "dielectric constant κ": {"bar": "missed, with an error in a change of 37% (45% among films), against a bar of 15% and 90% for predicting no change", "least_change_taken_as_resolved": "57%"}, "Tauc gap": {"bar": "missed, with an error in a change of 23%, against a bar of 9% and 39% for predicting no change", "least_change_taken_as_resolved": "26%"}, "mean bond length": {"bar": "missed, with an error in a change of 2.7% among films, against a bar of 2% and 22% for predicting no change", "least_change_taken_as_resolved": "4%"}, "mean coordination number": {"bar": "missed, with an error in a change of 13% (15% among films), against a bar of 10% and 69% for predicting no change", "least_change_taken_as_resolved": "17%"}}}, "atoms_in_the_cell": {"Al": 30, "O": 59, "Zr": 7}, "density_g_per_cm3": 3.695, "youngs_modulus_gpa": 155.052, "mean_coordination": 4.946, "mean_bond_length_angstrom": 1.888, "formation_energy_ev_per_atom": -3.31, "static_dielectric_constant": 10.44, "refractive_index": 1.789, "tauc_gap_ev": 5.595, "bulk_modulus_gpa": 133.629, "shear_modulus_gpa": 59.334, "electronic_dielectric_constant": 3.138, "hse06_gap_between_levels_at_gamma_ev": 5.28, "failures": [], "structure_from_the_learned_potential": {"cubic_cell_side_angstrom": 10.244, "positions_angstrom": {"Al": [[5.515, 2.222, 1.376], [1.629, 9.808, 3.772], [6.605, 7.72, 2.086], [6.697, 6.374, 9.732], [6.114, 9.485, 8.842], [8.648, 9.18, 3.643], [9.257, 4.66, 8.713], [5.603, 1.004, 6.329], [8.351, 2.112, 5.1], [4.512, 4.214, 9.051], [6.38, 4.776, 2.704], [1.019, 2.68, 3.312], [2.617, 3.528, 0.953], [9.825, 7.189, 7.132], [0.744, 10.068, 9.726], [0.065, 2.132, 7.312], [6.182, 10.171, 3.507], [2.277, 8.656, 6.984], [9.848, 4.551, 5.23], [10.195, 2.186, 0.268], [8.016, 0.324, 0.927], [1.503, 5.577, 2.571], [1.8, 4.364, 7.51], [4.17, 6.599, 0.837], [9.064, 5.918, 2.226], [7.677, 6.806, 5.019], [2.916, 4.976, 4.813], [8.694, 8.151, 9.444], [8.223, 9.771, 6.584], [7.448, 3.612, 0.24]], "O": [[4.977, 0.577, 4.717], [7.752, 0.641, 4.165], [7.502, 4.92, 9.215], [9.048, 8.695, 7.676], [5.232, 8.192, 0.964], [2.611, 6.453, 3.651], [9.144, 1.067, 6.469], [2.888, 7.732, 0.193], [0.986, 2.932, 1.475], [6.558, 5.617, 4.187], [1.291, 7.312, 7.543], [9.075, 3.303, 9.9], [8.185, 7.222, 3.156], [6.656, 6.308, 6.459], [8.073, 8.602, 5.244], [4.235, 1.46, 7.206], [6.301, 7.731, 8.618], [7.474, 9.447, 2.225], [0.86, 4.77, 9.004], [7.658, 9.67, 9.717], [10.078, 2.665, 4.555], [2.754, 5.313, 1.097], [3.136, 3.132, 9.548], [9.355, 6.5, 8.725], [1.792, 2.583, 7.206], [2.274, 3.958, 3.379], [7.854, 4.649, 1.732], [5.421, 4.354, 7.56], [3.731, 2.451, 1.709], [9.736, 0.601, 0.827], [10.182, 5.166, 3.452], [4.155, 6.105, 5.506], [1.441, 4.855, 5.822], [2.075, 1.293, 3.696], [7.785, 7.218, 0.592], [8.128, 3.919, 5.039], [5.631, 3.453, 0.075], [4.18, 3.625, 5.061], [5.177, 0.601, 2.172], [0.325, 6.218, 1.286], [1.821, 9.861, 8.123], [5.514, 6.076, 1.927], [0.423, 1.465, 8.955], [0.032, 9.483, 3.388], [4.974, 5.898, 9.635], [2.218, 0.392, 0.283], [9.275, 6.262, 5.764], [5.666, 8.407, 3.673], [5.773, 3.151, 2.956], [4.007, 8.289, 6.767], [3.198, 5.315, 8.089], [4.707, 0.098, 9.5], [6.701, 2.276, 5.976], [3.0, 9.077, 2.881], [0.13, 8.462, 9.981], [9.621, 3.781, 7.174], [6.575, 10.072, 7.203], [2.118, 8.995, 5.271], [7.254, 1.889, 0.974]], "Zr": [[3.785, 9.609, 1.03], [3.985, 2.159, 3.738], [1.268, 6.67, 9.723], [6.167, 4.256, 5.721], [4.894, 6.54, 7.426], [2.919, 1.314, 8.548], [3.818, 7.921, 4.519]]}}, "structure_relaxed_by_dft": {"cubic_cell_side_angstrom": 10.244, "positions_angstrom": {"Al": [[5.512, 2.216, 1.374], [1.636, 9.805, 3.767], [6.608, 7.717, 2.083], [6.694, 6.374, 9.741], [6.119, 9.483, 8.841], [8.646, 9.171, 3.638], [9.249, 4.658, 8.713], [5.601, 1.001, 6.331], [8.349, 2.118, 5.091], [4.514, 4.215, 9.06], [6.38, 4.773, 2.714], [1.017, 2.68, 3.308], [2.62, 3.523, 0.953], [9.823, 7.188, 7.127], [0.739, 10.068, 9.728], [0.057, 2.13, 7.311], [6.18, 10.17, 3.504], [2.279, 8.662, 6.984], [9.851, 4.554, 5.222], [10.191, 2.186, 0.273], [8.019, 0.323, 0.937], [1.502, 5.576, 2.565], [1.802, 4.364, 7.509], [4.171, 6.602, 0.843], [9.066, 5.923, 2.219], [7.672, 6.803, 5.022], [2.919, 4.981, 4.806], [8.695, 8.15, 9.442], [8.224, 9.768, 6.582], [7.449, 3.613, 0.245]], "O": [[4.979, 0.57, 4.719], [7.754, 0.645, 4.152], [7.499, 4.924, 9.223], [9.044, 8.691, 7.674], [5.234, 8.189, 0.963], [2.618, 6.457, 3.641], [9.144, 1.062, 6.463], [2.89, 7.733, 0.187], [0.99, 2.928, 1.474], [6.54, 5.623, 4.195], [1.291, 7.316, 7.537], [9.079, 3.314, 9.912], [8.184, 7.218, 3.156], [6.663, 6.295, 6.471], [8.065, 8.603, 5.24], [4.233, 1.462, 7.201], [6.304, 7.73, 8.624], [7.471, 9.44, 2.225], [0.854, 4.768, 8.997], [7.661, 9.667, 9.725], [10.078, 2.668, 4.554], [2.759, 5.309, 1.099], [3.136, 3.14, 9.545], [9.358, 6.499, 8.721], [1.784, 2.582, 7.214], [2.27, 3.959, 3.373], [7.856, 4.65, 1.742], [5.4, 4.347, 7.556], [3.727, 2.441, 1.705], [9.738, 0.599, 0.833], [10.183, 5.173, 3.448], [4.144, 6.11, 5.516], [1.442, 4.85, 5.821], [2.072, 1.292, 3.694], [7.794, 7.216, 0.594], [8.126, 3.924, 5.024], [5.63, 3.449, 0.074], [4.177, 3.63, 5.047], [5.18, 0.604, 2.177], [0.327, 6.211, 1.276], [1.817, 9.867, 8.123], [5.527, 6.07, 1.918], [0.404, 1.466, 8.955], [0.035, 9.462, 3.387], [4.972, 5.898, 9.641], [2.218, 0.396, 0.279], [9.274, 6.264, 5.759], [5.671, 8.401, 3.673], [5.768, 3.151, 2.952], [4.008, 8.296, 6.782], [3.188, 5.328, 8.101], [4.718, 0.103, 9.506], [6.703, 2.272, 5.977], [3.007, 9.079, 2.88], [0.131, 8.46, 9.981], [9.609, 3.776, 7.171], [6.578, 10.072, 7.204], [2.129, 9.012, 5.271], [7.255, 1.888, 0.979]], "Zr": [[3.779, 9.607, 1.022], [3.984, 2.153, 3.735], [1.272, 6.671, 9.709], [6.169, 4.255, 5.724], [4.893, 6.537, 7.429], [2.922, 1.319, 8.547], [3.827, 7.925, 4.522]]}}, "run_times": ["melt and quench on the learned potential PET-MAD-S 1.6, 3 runs (99 atoms): 5,628 to 5,799 s each on 4 vCPUs (Intel Xeon).", "r²SCAN+rVV10 relaxation in VASP, 6 runs (96 to 99 atoms): 187 to 523 s each on 16 vCPUs (AMD EPYC).", "r²SCAN response to a field in VASP, 4 runs (96 to 99 atoms): 640 to 1,398 s each on 16 vCPUs (AMD EPYC, Intel Xeon).", "r²SCAN+rVV10 force constants in VASP, 4 runs (96 to 99 atoms): 363 to 1,020 s each on 16 vCPUs (AMD EPYC, Intel Xeon).", "r²SCAN+rVV10 elastic constants in VASP, 6 runs (96 to 99 atoms): 525 to 881 s each on 16 vCPUs (AMD EPYC, Intel Xeon).", "HSE06 levels in VASP, 4 runs (96 to 99 atoms): 138 to 170 s each on 16 vCPUs (AMD EPYC).", "r²SCAN optical spectrum in VASP, 4 runs (96 to 99 atoms): 312 to 599 s each on 16 vCPUs (AMD EPYC).", "melt and quench on the learned potential PET-MAD-S 1.6 (with VASP's single points, to correct its pressure), 3 runs (96 atoms): 6,686 to 6,760 s each on 4 vCPUs (AMD EPYC)."]}